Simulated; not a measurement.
{"formula": "Y2FeGa8", "space_group": "P4/mmm", "property": "surface energy and work function", "of": {"face": "(1 0 1)", "terminations": ["Ga, with Ga at 0.46 Å and Y at 0.76 Å beneath it as cut", "Ga, with Y at 0.30 Å beneath it as cut"]}, "method": {"name": "r²SCAN on a slab", "program": "dft", "known_error": "In our r²SCAN tests on four faces of Fe and Ni, work functions were 0.25 to 1.0 eV too low, and Fe's mean surface energy matched measurement; other magnets' are untested."}, "notes": ["The slab was started in the crystal's magnetic order, and no other was tried at the face.", "The surface stress is rough: in our test on one face of a metal, it went from 0.8 to 1.9 N/m with the mesh and the thickness.", "The moments are sizes, for each element's outermost atoms, however deep those lie. Each is within a sphere whose radius is about 0.4 of its atom's shortest bond, so a change in that bond at the face changes the value by that alone.", "The cut breaks 21.9 Ga–Ga (2.60 to 3.02 Å), 19.9 Y–Ga (2.99 to 3.01 Å) and 4.0 Fe–Ga (2.48 Å) bonds per nm², for the two new faces together.", "The slab's two sides differ, so its energy and stress are their means, and any pair of numbers is in the order of the terminations.", "The slab is bare and stoichiometric. A learned potential (PET-OMat) chose its cut and starting positions, from which r²SCAN relaxed it, with its middle held. A reconstruction may have been missed, and no other thickness was tried.", "The remaining notes are on the crystal's structure and ground state.", "r²SCAN puts the magnetic metals Cr, Fe and Co too low in energy beside many of their compounds, so one that has been made can seem unstable, most of all where that element is among its competing phases.", "r²SCAN can give a metal moments that are too large, or that the real one lacks, and can choose the wrong order."], "structure": {"cell": {"a": 4.222, "c": 11.124}, "sites": [["Y", "2g", 0, 0, 0.3074], ["Fe", "1a", 0, 0, 0], ["Ga", "2e", 0, 0.5, 0.5], ["Ga", "2h", 0.5, 0.5, 0.3058], ["Ga", "4i", 0, 0.5, 0.1168]], "relaxed_in": "r²SCAN", "starting_structure": "a calculated one from the Alexandria database", "slab": {"atoms": 66, "thickness_A": 11.8, "surface_cell": {"a": 8.44, "b": 11.9, "gamma": 90.0}}}, "values": {"mean_surface_energy_J_per_m2": 1.25, "work_function_eV": [4.1, 3.59], "mean_tensile_surface_stress_averaged_over_directions_N_per_m": 1.5, "outer_atoms_move_out_from_slab_middle_A": [{"Ga": -0.22}, {"Ga": -0.01}], "moment_within_spheres_of_topmost_atoms_μB": [{"Fe": 2.28}, {"Fe": 2.4}], "their_moment_within_spheres_in_the_crystal_μB": [{"Fe": 2.05}, {"Fe": 2.05}]}, "ground_state": {"method": "r²SCAN", "program": "dft", "energy_above_hull_meV_per_atom": 30, "magnetic_order": "antiferromagnetic"}, "notes_on_the_results": {"notes": ["Another cut of this face gives 1.18 J/m²."]}, "run_times": {"this_property": ["The learned potential PET-OMat, first guess at the structure, which DFT may not use (22 atoms): 11 s on 4 vCPUs (AMD EPYC).", "The learned potential PET-OMat, screening and relaxations of candidate slabs, 3 runs (at most 96 atoms): from 63 s (1 face) to 3.8 min (9 faces) on 16 vCPUs, summing to 6.0 min.", "r²SCAN relaxation in a fixed cell, 4 runs (spin-polarised, cell with vacuum): from 50 s (22 atoms, 49 k-points, 5 steps) to 37 min (66 atoms, 20 k-points, 16 steps) on 16 vCPUs (Intel Xeon), summing to 64 min.", "r²SCAN single point, 7 runs (spin-polarised): from 55 s (22 atoms, 100 k-points, cell with vacuum) to 11 min (66 atoms, 35 k-points, cell with vacuum) on 16 vCPUs, summing to 30 min.", "Together these used 27 vCPU-hours.", "These runs were for 4 cuts of its faces together."]}}